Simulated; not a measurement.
{"formula": "CrPSe2S2", "space_group": "C2/m", "property": "relaxed structure and formation energy", "method": {"name": "r²SCAN+rVV10", "program": "dft", "known_error": "On layered crystals in our tests, it missed measured formation enthalpies by 0.08 eV per atom and volumes by 1.9% on average. Its competing phases and elements may have used any of our builds. Put on one zero, their energies agreed within 0.13 meV per atom in nine of ten, but about one magnetic run in fifty ended in another state."}, "notes": ["A learned potential took the relaxation's first steps, and DFT finished it. No distortion of lower symmetry was looked for, except any that an order of spins or orbitals brings, so the crystal may be unstable against one.", "The hull is built from a list of measured and predicted phases of these elements, in the same method. Most of those were relaxed by a learned potential and then loosely by DFT, which in a few left the potential's cell as it was.", "In our tests the cohesive energies of 22 transition metals missed by 0.4 eV per atom on average, and a compound carries its elements' errors in proportion.", "A label such as S1 counts that element's sites, in the structure's order.", "Its gap is called direct or indirect in the zone of the magnetic cell, which is twice as large as the crystal's primitive cell and folds its bands.", "Without a U, the gap in r²SCAN+rVV10 of a compound with moments on an open d shell can be several times too narrow.", "r²SCAN+rVV10 can choose the wrong magnetic order, or give one to a crystal that really has none."], "structure": {"cell": {"a": 11.099, "b": 7.341, "c": 6.447, "beta": 91.85}, "sites": [["Cr", "4g", 0, 0.2468, 0], ["P", "4i", 0.2056, 0, 0.8374], ["Se", "8j", 0.1331, 0.2459, 0.6927], ["S", "4i", 0.1278, 0, 0.1295], ["S", "4i", 0.394, 0, 0.8208]], "relaxed_in": "r²SCAN+rVV10", "before_relaxation": {"source": "a calculated one, made by putting other elements into a structure from the Materials Project or the Crystallography Open Database and relaxing it with the learned potential PET-OMat", "space_group": "C2/m", "cell": {"a": 11.11, "b": 7.424, "c": 7.26, "beta": 92.35}, "sites": [["Cr", "4g", 0, 0.247, 0], ["P", "4i", 0.2044, 0, 0.8522], ["Se", "8j", 0.1295, 0.2451, 0.7233], ["S", "4i", 0.1276, 0, 0.1127], ["S", "4i", 0.3947, 0, 0.842]]}}, "values": {"formation_energy_eV_per_atom": -0.508, "energy_above_hull_meV_per_atom": 22, "cohesive_energy_eV_per_atom": 3.65, "band_gap_eV": 0.79, "gap_is_direct": true, "least_direct_gap_eV": 0.79, "density_g_per_cm3": 3.86, "volume_Å3_per_atom": 21.88, "magnetic_order": "antiferromagnetic", "kind_of_order_is_decided_in_this_method": true, "net_moment_μB_per_formula_unit": 0.0, "dimensions_of_bonding": 2, "is_polar": false, "nearest_neighbours_Å": {"P–S": 2.1, "P–Se": 2.17, "Cr–S": 2.43}, "neighbours": {"Cr": "4 S (2 at 2.43 and 2 at 2.47 Å) and 2 Se at 2.51 Å [CrS₄Se₂ octahedron, angles 82 to 98°]", "P": "2 S at 2.10 Å and 2 Se at 2.17 Å", "Se": "1 P at 2.17 Å and 1 Cr at 2.51 Å (P–Se–Cr 83°)", "S1": "1 P at 2.10 Å and 2 Cr at 2.43 Å", "S2": "1 P at 2.10 Å and 2 Cr at 2.47 Å"}, "shortest_distances_of_other_pairs_Å": {"Cr–Cr": 3.62}, "lowest_mixture_of_other_formulas": [{"formula": "CrPSeS3", "space_group": "C2/m", "share_of_atoms": 0.667, "formation_energy_eV_per_atom": -0.577, "structure_is_from": "OQMD"}, {"formula": "CrPSe4", "space_group": "C2/m", "share_of_atoms": 0.333, "formation_energy_eV_per_atom": -0.424, "structure_is_by_analogy": true}], "energy_above_that_mixture_meV_per_atom": 18}, "notes_on_the_results": {"notes": ["Through its 2 Se and 4 S, Cr shares edges with 2 Cr and 2 P, and corners with 2 P. Through its 2 Se and 2 S, P shares edges with 2 Cr, and corners with 2 Cr.", "The strongest bonds, judged by their lengths, form layers, and the shortest contact between those is Se–Se at 3.65 Å.", "The formation energy is relative to antiferromagnetic bcc Cr, black P (measured enthalpies usually start from red P or else from white P, which lies higher), trigonal Se and orthorhombic S₈.", "The crystal lies 22 meV per atom above another structure of this formula, one from OQMD in space group C2/m too but with its atoms arranged differently. That structure has a formation energy of −0.530 eV per atom and 21.9 Å³ per atom, and is listed with 12 atoms in its primitive cell. On its own mesh of k-points, that structure's gap is 1.2 eV in r²SCAN+rVV10 (a full calculation may find another magnetic order, and a gap that differs by about 1 eV)."]}, "run_times": {"relaxation_and_ground_state": ["The learned potential PET-OMat, first guess at the structure, which DFT may not use (12 atoms): 7 s on 4 vCPUs (Intel Xeon).", "r²SCAN+rVV10 single point, 13 runs: from 6 s (12 atoms, 72 k-points, light settings) to 97 s (12 atoms, 180 k-points, spin-polarised, light settings) on 4 vCPUs, summing to 8.0 min.", "r²SCAN+rVV10 single point, 6 runs (spin-polarised, light settings): from 3 s (24 atoms, 40 k-points) to 3 s (24 atoms, 54 k-points) on one H100 GPU, summing to 19 s.", "r²SCAN+rVV10 single point, 7 runs (spin-polarised, light settings): from 6 s (12 atoms, 84 k-points) to 23 s (48 atoms, 18 k-points) on 16 vCPUs, summing to 1.7 min.", "r²SCAN+rVV10 relaxation (12 atoms, 60 k-points, spin-polarised, 10 steps): 40 s on 4 vCPUs (AMD EPYC 9R45).", "r²SCAN+rVV10 relaxation, 3 runs (12 atoms, spin-polarised): from 9 s (144 k-points, 2 steps) to 19 s (72 k-points, 3 steps) on 16 vCPUs, summing to 43 s.", "r²SCAN+rVV10 relaxation (24 atoms, 80 k-points, spin-polarised, 2 steps): 4 s on one H100 GPU.", "r²SCAN+rVV10 single point with band energies, 2 runs (24 atoms, 80 k-points, spin-polarised): 3 s (bands at 5 k-points) and 4 s (bands at 78 k-points) on one H100 GPU.", "Together these used 73 vCPU-minutes and 31 s of an H100."]}}